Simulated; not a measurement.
{"formula": "La3CSb", "space_group": "Cmcm", "property": "plasma frequency and Fermi velocity", "method": {"name": "r²SCAN+rVV10", "program": "The DFT code and BoltzTraP2 26.3.1", "known_error": "In our tests on 28 metals, its plasma frequencies missed the measured ones by 13% in the median and were mostly too high, most of all in the magnets Fe and FeSn, at 1.7 and 2.6 times the measured."}, "notes": ["BoltzTraP2 interpolated the bands from 810 irreducible k-points. The sums over the Fermi surface are at 300 K, without spin–orbit coupling, averaged over magnetic domains. The plasma frequency is Drude's, unscreened. All electrons are taken to have one mean free path λ, which isn't calculated. Correlations that make electrons heavier are left out.", "These are the figures of the magnetic order that is given, and can change much with that order.", "The remaining notes are on the crystal's structure and ground state.", "r²SCAN+rVV10 can give a metal moments that are too large, or that the real one lacks, and can choose the wrong order."], "caution": "The crystal's structure or ground state is in some doubt; see the notes after the results.", "structure": {"cell": {"a": 4.132, "b": 12.786, "c": 10.543}, "sites": [["La", "4c", 0, 0.0496, 0.25], ["La", "8f", 0, 0.3703, 0.0432], ["C", "4a", 0, 0, 0], ["Sb", "4c", 0, 0.7536, 0.25]], "relaxed_in": "r²SCAN+rVV10", "starting_structure": "a calculated one from the Alexandria database"}, "values": {"plasma_frequency_eV": 1.68, "rms_fermi_velocity_1e5_m_per_s": 2.18, "resistivity_times_mean_free_path_1e-16_ohm_m2": 41.6, "lowest_plasma_frequency_eV": 1.32, "highest_plasma_frequency_eV": 1.84, "resistivity_times_mean_free_path_along_best_axis_1e-16_ohm_m2": 35.0, "resistivity_times_mean_free_path_along_worst_axis_1e-16_ohm_m2": 61.1}, "ground_state": {"method": "r²SCAN+rVV10", "program": "dft", "energy_above_hull_meV_per_atom": 47, "magnetic_order": "antiferromagnetic"}, "notes_on_the_results": {"notes": ["The plasma frequency is 1.84 eV along b, 1.81 along c and 1.32 along a, with a root mean square of 1.68. On their own k-mesh, these sums have 0.63 states per eV and atom at the Fermi level.", "The resistivity times λ is 35.0 × 10⁻¹⁶ Ω m² along c, 37.0 along b and 61.1 along a, with a harmonic mean of 41.6.", "The remaining notes are on the crystal's structure and ground state.", "The crystal lies 47 meV per atom above another structure of this formula, one from Alexandria in space group P6_3/mmc.", "Relaxing the crystal in its magnetic order failed or led to another order, so its structure is not its own minimum."]}, "run_times": {"this_property": ["r²SCAN+rVV10 single point with band energies, 8 runs (20 atoms, 160 k-points, spin-polarised): from 1.7 min (bands at 50 k-points) to 6.5 min (bands at 320 k-points) on 16 vCPUs (Intel Xeon), summing to 33 min.", "BoltzTraP2, band interpolation and Boltzmann transport, 4 runs (20 atoms, 18 bands): from 2 s (50 irreducible k-points) to 6 s (810 irreducible k-points) on 4 vCPUs (AMD EPYC), summing to 14 s.", "Together these used 8.9 vCPU-hours."]}}